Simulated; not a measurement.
{"formula": "Gd4ZrO4Se4", "space_group": "C2/m", "property": "orbital make-up of the electronic states", "method": {"name": "r²SCAN, with Löwdin's projections of the states", "program": "our DFT code", "known_error": "In our tests on 61 crystals, our DFT code and VASP agreed within 0.05 eV on a centre and 1 point on a share nine times in ten, but another choice of orbitals often changes a share by 10 to 60% of itself, and typically moves a centre by 0.1 eV, or by 0.3 for an early metal's d and 0.7 for a metal's p."}, "notes": ["Our DFT code projects the states on free atoms' orbitals, made orthogonal by Löwdin's method, and our own script averages over energy, so counts and shares are approximate.", "A shell's centre is the mean energy of the middle 80% of its filled states, over all its element's atoms, and its marks are the means around their 10% and 90% points. Its count includes its share of the bonds, so a formally empty shell has one too.", "What a shell has below the lowest energy that is counted, as in the 2s bands of N, O and F, is left out, so its count can be short.", "r²SCAN puts Gd's filled 4f states about 3 eV too high, and its empty ones too low.", "Energies are from the valence-band top, and states are counted down to −12 eV. A shell may have gaps between its marks, so its centre is a mean and needn't be a level. Weight in a distant band can pull a mark far out, and the centre too.", "The shares of the highest filled and the lowest empty state are means over any states that are degenerate with them. Those within 0.3 eV can differ, since a flatter band nearby can outweigh that state.", "The rest of the states lies in shells that aren't named, such as most elements' outer s, or in no orbital, as between the atoms. Most metals' empty p shells aren't projected on, so their neighbours' counts and shares take in part of that weight.", "The d shell of Gd is wide enough to take in part of the neighbours' states, so its weight in the filled states can be too high.", "These states are calculated without spin–orbit coupling, which would split Gd 4f and Se 4p.", "The remaining notes are on the crystal's structure and ground state.", "The gap in r²SCAN is typically 20 to 30% too narrow, by our tests.", "r²SCAN can choose the wrong magnetic order, or give one to a crystal that really has none."], "caution": "The crystal's structure or ground state is in some doubt; see the notes after the results.", "structure": {"cell": {"a": 15.833, "b": 3.799, "c": 9.91, "beta": 117.1}, "sites": [["Gd", "4i", 0.2249, 0, 0.3317], ["Gd", "4i", 0.4735, 0, 0.6639], ["Zr", "2a", 0, 0, 0], ["O", "4i", 0.0542, 0, 0.2315], ["O", "4i", 0.3161, 0, 0.5881], ["Se", "4i", 0.1155, 0, 0.6294], ["Se", "4i", 0.3727, 0, 0.982]], "relaxed_in": "r²SCAN", "starting_structure": "a calculated one from the Open Quantum Materials Database"}, "values": {"filled_shells": {"Gd 5d": {"electrons_per_atom": 1.4, "centre_eV": -3.3, "lower_mark_eV": -7.5, "upper_mark_eV": -1.0}, "Gd 4f": {"electrons_per_atom": 7.1, "centre_eV": -4.03, "lower_mark_eV": -4.4, "upper_mark_eV": -3.5}, "Zr 4d": {"electrons_per_atom": 2.3, "centre_eV": -3.29, "lower_mark_eV": -6.6, "upper_mark_eV": -1.4}, "O 2p": {"electrons_per_atom": 4.8, "centre_eV": -3.63, "lower_mark_eV": -4.9, "upper_mark_eV": -1.9}, "Se 4p": {"electrons_per_atom": 4.7, "centre_eV": -1.62, "lower_mark_eV": -3.3, "upper_mark_eV": -0.3}}, "shares_within_0.3_eV_of_the_valence_band_top_percent": {"Se 4p": 81, "Gd 5d": 8, "O 2p": 4, "Gd 4f": 2, "Zr 4d": 1, "the rest": 3}, "shares_within_0.3_eV_of_the_conduction_band_bottom_percent": {"Zr 4d": 71, "Se 4p": 17, "Gd 5d": 5, "Gd 4f": 1, "the rest": 6}, "shares_of_the_highest_filled_state_percent": {"Se 4p": 83, "O 2p": 7, "Gd 5d": 5, "Gd 4f": 1, "Zr 4d": 1, "the rest": 3}, "shares_of_the_lowest_empty_state_percent": {"Zr 4d": 73, "Se 4p": 13, "Gd 5d": 6, "Gd 4f": 1, "O 2p": 1, "the rest": 6}}, "ground_state": {"method": "r²SCAN", "program": "our DFT code", "energy_above_hull_meV_per_atom": 19, "magnetic_order": "antiferromagnetic", "kind_of_order_is_decided_in_this_method": false}, "notes_on_the_results": {"notes": ["The remaining notes are on the crystal's structure and ground state.", "The magnetic order is undecided, since the lowest states are too close to rank with confidence."]}, "run_times": {"this_property": ["Our DFT code, r²SCAN single point with density of states (26 atoms, 48 k-points, 448-point k-mesh for the density of states, spin-polarised): 2.0 min on 16 vCPUs (AMD EPYC)."]}}